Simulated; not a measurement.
{"formula": "C9H7FO", "space_group": "P-1", "property": "relaxed structure and formation energy", "method": {"name": "r²SCAN+rVV10", "program": "dft", "known_error": "On molecular and organic crystals with hydrogen in our tests, none with a Hubbard U, it put 14 formation energies 0.1 eV per atom below their measured enthalpies, and made volumes 5% too small, on average. Its competing phases and elements may have used any of our builds. Put on one zero, their energies agreed within 0.13 meV per atom in nine of ten, but about one magnetic run in fifty ended in another state."}, "notes": ["The hull is built from a list of measured and predicted phases of these elements, in the same method. Most of those were relaxed by a learned potential and then loosely by DFT, which in a few left the potential's cell as it was.", "The formation energy leaves out zero-point energy, which matters with so much hydrogen.", "The cohesive energy is relative to free atoms, and not to free molecules.", "An organic compound can lie far above the hull and still keep, since its bonds change only over high barriers.", "The groups are judged by their atoms' distances, and leave out bonds to metals.", "A label such as C1 counts that element's sites, in the structure's order.", "The formation energy is relative to graphite, H₂ molecules, O₂ molecules and F₂ molecules.", "Our list of phases has no other structure of this formula, so none was compared.", "In a crystal of molecules, the gap in r²SCAN+rVV10 was typically 35 to 45% narrower than by G₀W₀ in our tests."], "structure": {"cell": {"a": 6.449, "b": 9.21, "c": 12.057, "alpha": 98.82, "beta": 93.98, "gamma": 107.58}, "sites": [["C", "2i", 0.0034, 0.1874, 0.4392], ["C", "2i", 0.0151, 0.4882, 0.7189], ["C", "2i", 0.0484, 0.6868, 0.6121], ["C", "2i", 0.0659, 0.3997, 0.3138], ["C", "2i", 0.1361, 0.9457, 0.8855], ["C", "2i", 0.1606, 0.7173, 0.9829], ["C", "2i", 0.1796, 0.8638, 0.4862], ["C", "2i", 0.2042, 0.4608, 0.685], ["C", "2i", 0.2358, 0.6592, 0.5749], ["C", "2i", 0.2418, 0.0483, 0.8195], ["C", "2i", 0.2377, 0.8407, 0.9132], ["C", "2i", 0.3164, 0.5481, 0.6116], ["C", "2i", 0.3204, 0.7589, 0.494], ["C", "2i", 0.3379, 0.6375, 0.9831], ["C", "2i", 0.4355, 0.8408, 0.8731], ["C", "2i", 0.4385, 0.051, 0.7774], ["C", "2i", 0.4641, 0.0562, 0.1956], ["C", "2i", 0.493, 0.2817, 0.0879], ["H", "2i", -0.0214, 0.9456, 0.9111], ["H", "2i", 0.0057, 0.0924, 0.3732], ["H", "2i", -0.0012, 0.6385, 0.9462], ["H", "2i", 0.1181, 0.8538, 0.3976], ["H", "2i", 0.1664, 0.2306, 0.4876], ["H", "2i", 0.1416, 0.7683, 0.068], ["H", "2i", 0.2092, 0.3814, 0.28], ["H", "2i", 0.2584, 0.3719, 0.7152], ["H", "2i", 0.2839, 0.984, 0.5155], ["H", "2i", 0.2749, 0.5137, 0.9473], ["H", "2i", 0.3128, 0.061, 0.2279], ["H", "2i", 0.4176, 0.6453, 0.0678], ["H", "2i", 0.4629, 0.5285, 0.5829], ["H", "2i", 0.5064, 0.1331, 0.7234], ["O", "2i", 0.3279, 0.3139, 0.1088], ["O", "2i", 0.4752, 0.7581, 0.441], ["F", "2i", 0.0957, 0.6007, 0.2119], ["F", "2i", 0.1446, 0.1513, 0.7917]], "relaxed_in": "r²SCAN+rVV10", "before_relaxation": {"source": "a measured one from the Crystallography Open Database", "space_group": "P-1", "cell": {"a": 6.622, "b": 9.474, "c": 12.462, "alpha": 96.47, "beta": 93.02, "gamma": 107.31}, "sites": [["C", "2i", 0.0019, 0.1919, 0.4387], ["C", "2i", 0.0099, 0.4867, 0.7167], ["C", "2i", 0.0445, 0.6829, 0.6129], ["C", "2i", 0.0682, 0.4044, 0.3143], ["C", "2i", 0.1472, 0.9444, 0.8822], ["C", "2i", 0.1719, 0.7228, 0.9816], ["C", "2i", 0.1767, 0.8594, 0.49], ["C", "2i", 0.1916, 0.4611, 0.6832], ["C", "2i", 0.2257, 0.657, 0.5768], ["C", "2i", 0.2474, 0.0416, 0.8149], ["C", "2i", 0.2467, 0.8428, 0.9102], ["C", "2i", 0.3008, 0.5468, 0.6119], ["C", "2i", 0.3149, 0.7597, 0.4995], ["C", "2i", 0.3425, 0.6454, 0.9819], ["C", "2i", 0.4364, 0.842, 0.8705], ["C", "2i", 0.4368, 0.0445, 0.7738], ["C", "2i", 0.4667, 0.0582, 0.1982], ["C", "2i", 0.4942, 0.2774, 0.0884], ["H", "2i", 0.008, 0.948, 0.908], ["H", "2i", 0.011, 0.121, 0.386], ["H", "2i", 0.045, 0.661, 0.954], ["H", "2i", 0.117, 0.843, 0.411], ["H", "2i", 0.15, 0.229, 0.477], ["H", "2i", 0.166, 0.771, 0.054], ["H", "2i", 0.179, 0.385, 0.292], ["H", "2i", 0.227, 0.388, 0.711], ["H", "2i", 0.258, 0.958, 0.509], ["H", "2i", 0.281, 0.537, 0.954], ["H", "2i", 0.326, 0.057, 0.225], ["H", "2i", 0.406, 0.655, 0.052], ["H", "2i", 0.419, 0.526, 0.585], ["H", "2i", 0.494, 0.118, 0.737], ["O", "2i", 0.3339, 0.3083, 0.108], ["O", "2i", 0.4711, 0.7639, 0.451], ["F", "2i", 0.0986, 0.6008, 0.2135], ["F", "2i", 0.1517, 0.1414, 0.7847]]}}, "values": {"formation_energy_eV_per_atom": -0.241, "energy_above_hull_meV_per_atom": 209, "cohesive_energy_eV_per_atom": 5.21, "band_gap_eV": 3.13, "gap_is_direct": true, "least_direct_gap_eV": 3.13, "density_g_per_cm3": 1.49, "volume_Å3_per_atom": 9.3, "magnetic_order": "none", "covalent_groups_of_non_metals_per_formula_unit": {"C9H7FO": 1}, "dimensions_of_bonding": 0, "is_polar": false, "nearest_neighbours_Å": {"C–H": 1.08, "C–O": 1.22, "C–F": 1.35, "C–C": 1.38}, "neighbours": {"C1, C6, C7 and C14": "2 H at 1.09 to 1.10 Å (105 to 107° apart) and 2 C at 1.50 to 1.54 Å (C–C–C 104 to 106°)", "C2 and C10": "1 F at 1.35 Å and 2 C at 1.38 to 1.39 Å", "C3, C9, C11 and C15": "3 C at 1.39 to 1.50 Å", "C4, C5, C8, C12, C16 and C17": "1 H at 1.08 to 1.09 Å and 2 C at 1.38 to 1.40 Å (C–C–C 117 to 119°)", "C13 and C18": "1 O at 1.22 Å and 2 C at 1.46 to 1.52 Å", "H1, H2, H3, H4, H5, H6, H7, H8, H9, H10, H11, H12, H13 and H14": "1 C at 1.08 to 1.10 Å", "O1 and O2": "1 C at 1.22 Å", "F1 and F2": "1 C at 1.35 Å"}, "lowest_mixture_of_other_formulas": [{"formula": "C", "share_of_atoms": 0.444}, {"formula": "CH4", "space_group": "I-43m", "share_of_atoms": 0.278, "formation_energy_eV_per_atom": -0.258, "structure_is_from": "the Materials Project"}, {"formula": "(H3O)F", "space_group": "Pnma", "share_of_atoms": 0.278, "formation_energy_eV_per_atom": -1.363, "structure_is_from": "the Materials Project"}], "energy_above_that_mixture_meV_per_atom": 209}, "measured": ["Measured at 297 K: a = 6.622 Å, b = 9.474 Å, c = 12.462 Å, α = 96.47°, β = 93.02° and γ = 107.31° (Garcia et al., Acta Crystallographica C, 1995; COD 2010449). The relaxed volume is 9.3% smaller. In the measured cell, the relaxed fractional coordinates put every atom but H within 0.15 Å of its measured place, and every H within 0.32 Å. A measured place of H is often rough, above all where it was found with X-rays, which hardly see H and put it too near the atom that it is bonded to."], "notes_on_the_results": {"notes": ["DFT reaches this structure both by itself and after a learned potential has taken the relaxation's first steps. No distortion of lower symmetry was looked for, except any that an order of spins or orbitals brings, so the crystal may be unstable against one.", "Its volume ends 9% smaller than in the measured structure from which it began. The calculation leaves out thermal and zero-point expansion.", "The strongest bonds, judged by their lengths, form separate C₉H₇OF groups, and the shortest contact between those is H–H at 2.11 Å. Between atoms other than H it is C–F at 3.12 Å.", "No moments survive from a start with parallel spins.", "The band gap is direct, at the zone-boundary point k = (0.5, −0.5, 0). Here k is in the reciprocal axes of the conventional cell."]}, "run_times": {"relaxation_and_ground_state": ["The learned potential PET-MAD, first guess at the structure, which DFT may not use (72 atoms): 58 s on 4 vCPUs (AMD EPYC).", "r²SCAN+rVV10 single point, 2 runs (72 atoms, 18 k-points, spin-polarised): 35 s each on 16 vCPUs (Intel Xeon).", "r²SCAN+rVV10 relaxation, 5 runs (72 atoms): from 16 s (18 k-points, 2 steps) to 66 s (18 k-points, 15 steps) on 16 vCPUs (Intel Xeon), summing to 2.9 min.", "r²SCAN+rVV10 single point with band energies, 2 runs (72 atoms, 18 k-points): 24 s (bands at 14 k-points) and 27 s (bands at 53 k-points) on 16 vCPUs (Intel Xeon).", "Together these used 83 vCPU-minutes."]}}